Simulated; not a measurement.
{"film": "amorphous InGaZnO₄ of low density (4.75 g/cm³)", "defect": "an added O₂ molecule", "series": "O₂ molecules in amorphous InGaZnO₄ of low density (4.75 g/cm³), from site to site", "method": "Plane-wave PAW DFT in our DFT code, at the one k-point (¼, ¼, ¼) and at the film's own fixed lattice. r²SCAN found the structures, with the middle of a smooth cutoff at 330 eV in the searches and then at 540 eV. HSE06, DD-PBE0 and HISS are single points at those structures, at 510 eV. DD-PBE0 has 1/ε∞ = 0.337 of exact exchange, by the film's calculated ε∞, and HISS is a double range-separated hybrid. An even number of electrons was relaxed without spin, and then tested for a lower magnetic state in r²SCAN, but not in the hybrids. \"HSE06, relaxed\" is no single point, but has each structure converged again in HSE06. At each charge DFT relaxed starting structures about the site. Where a first round of those gave a form of the wanted sort, with an even number of electrons, a learned potential proposed more. The lowest form of that sort was taken, which needn't be the lowest in the cell. Where hops were searched, it then settled, step by step, into any lower minimum that it reaches with its charge kept, either over less than 0.2 eV or, if that minimum is no hop away, by a way no higher than its lowest hop. The film wasn't annealed about it. The two added O stay bonded: as a molecule at 0, a superoxide at −1 and a peroxide at −2. Unlike other even forms, the molecule was relaxed with spin, as a triplet, and has to keep at least 1.4 of its spin of 2 on its own atoms. Two separate added O may lie lower, and so may the charge −4, as two oxide ions. The first starts lay within about 3.5 Å of the chosen O, and were followed wherever they relaxed to. No dispersion correction was added, which would lower a molecule's energy in the film. Its turning and rattling are treated as harmonic vibrations, which is crude in a wide void. A formation energy has the Fermi level at the same method's conduction edge, counts O from ½O₂ at rest, and has Kumagai and Oba's correction for a charge's images. A level (q/q′) is the Fermi level at which those charges' lowest forms tie. Unless they say otherwise, levels are counted from the same method's conduction edge in the perfect cell, with its atoms at rest, so a positive one is in the band. The valence edge is that cell's highest filled level, and a level under it means that the holes would rather be in the band. Two charges' forms may lie at different places, and what is calculated from both then includes the energy of that move. The edges are from a 2×2×2 mesh through Γ. Electrons that spread over more than a quarter of the atoms are the band's, and give no value. Atoms' charges and spins, lengths and harmonic wavenumbers are r²SCAN's, the last with all but the defect's own atoms held. A free energy adds the ideal gases, those atoms' modes and an O₂'s spin states, less the chosen O's three modes for each O of the film that those atoms include or replace, and no other change in the film's vibrations or edges. To see whether the glass itself had relaxed, each of r²SCAN's forms was undone and relaxed, which can miss a gain. A form one hop away wasn't, and may include one. It's the end of a hop that was recorded, and others may end lower. In, Ga and Zn count as bonded to O, F or N within 2.65, 2.35 and 2.5 Å, and to Cl within 0.35 more. Two anions are bonded within 2.1 Å, or 2.3 with Cl. A metal's count of O leaves out an added O₂. Its bond to O is broken or made if it passes that length by 0.15 Å on both sides. Coordinates are in Å from the middle of the defect's anions, or from the O that has most of a lone hole, as are a form's distances to the chosen site and to other forms. The film's change leaves out any atom that is added or taken out, with its bonds.", "film's_making": "The film is modelled by 8 cubic, periodic and stoichiometric cells of 168 atoms, with no surface and no hydrogen of their own. A learned potential cooled each from a melt, at 10 K/ps from 1,900 to 700 K, in a swollen box that it then released, which left it less dense, with wider voids. r²SCAN relaxed the cells to zero pressure, though a cube keeps a shear stress of about 1 GPa, and aged them: it put a vacancy (neutral, and +2) or a proton at each O, or a hydride beside each metal atom, relaxed, undid that and relaxed again, and kept any form that was over 0.04 eV lower with no O–O or metal–metal bond. A wider search can still find lower ones. A sputtered or ALD film isn't made so, and its structure may differ.", "known_errors": "At 30 sites of ten such defects in three compositions, r²SCAN's search was repeated with up to twice the starts and other random shakes. Of their 55 forms, 51 kept their energy within 0.05 eV. The other four differed by 0.3 to 0.5 eV (20 to 35% of r²SCAN's mean gap), two each way, so a search can miss a lower form. In cells four times as large, relaxed again in r²SCAN at the lower cutoff and with no new search, 55 formation energies moved by 0.13 eV, and 39 levels by 0.12 (root mean squares; both about 9% of that gap). Those of charged added O, of two holes and of two trapped electrons moved by up to 0.5. At the same structures, 16 r²SCAN levels differed in VASP by 0.04 eV, and 47 formation energies by 0.08 (root mean squares; 3 and 6% of that gap). From each method's conduction edge, 27 two-electron levels of added O, and of N, F or Cl in an O's place, lay on average 0.60 eV higher in r²SCAN than in the RPA with G₀W₀'s edge, and 0.42 higher in HSE06 (20 and 14% of G₀W₀'s gap). DD-PBE0's and HISS's differed from the RPA's by 2 and 4% of it (root mean squares).", "lab_check": "No energy or level of this defect in an amorphous film was compared with a measurement, so those and their trends with composition are unchecked. We found no sound measured energy of a peroxide of In, Ga or Zn. In crystals, the enthalpies of making Li₂O₂, SrO₂ and BaO₂ from their metals' oxides and O₂ were compared with measured ones, at 298 K and with r²SCAN's harmonic modes. HSE06's were too high by 0.29 eV for each added O (a root mean square; 49% of their size), which misses our bar of 0.2 eV, DD-PBE0's by 49%, HISS's by 41% and r²SCAN's by 27%. HSE06's changes between metals were off by 17% of the measured changes, within our bar of 50%. HSE06's gap of amorphous InGaZnO₄ is 21% under measured ones, and DD-PBE0's and HISS's are 8 to 9% over.", "cell": {"atoms": "In24 Ga24 Zn24 O96", "side_Å": 13.71, "film's_density_g/cm³": 4.75}, "site": "cell 4, site 77, an O that was chosen beside its cell's widest void", "cell's_gap_eV": {"r²SCAN": 1.08, "HSE06": 2.24, "DD-PBE0": 3.78, "HISS": 3.04, "HSE06, relaxed": 2.31}, "calculated_static_permittivity_in_the_correction": 8.0, "charges": [{"charge": "0", "starting_structures": "28", "it_is": "a triplet O₂ molecule", "bonds": ["O–O at 1.205 Å"], "its_anions": [{"atom": "O", "its_metals_(and_how_many_O_each_has)": "none", "Bader_charge_e": -0.08, "spin": 0.93}, {"atom": "O", "its_metals_(and_how_many_O_each_has)": "none", "Bader_charge_e": 0.04, "spin": 1.02}], "from_the_chosen_site_Å": 3.6, "film's_change": {"furthest_move": "Zn by 0.02 Å"}, "atoms_within_3.5_Å_xyz": "O 0.14 0.58 -0.08; O -0.14 -0.58 0.08; O 1.50 -1.15 -2.45; Zn -1.61 2.85 0.57; Zn 0.39 2.60 -2.29; O -1.70 -0.62 2.99", "its_own_atoms'_wavenumbers_cm⁻¹": [1608, 108, 77, 67, 47, 22], "formation_energy_eV": {"r²SCAN": -0.21, "HSE06": -0.02, "DD-PBE0": -0.02, "HISS": -0.04, "HSE06, relaxed": -0.03}, "to_add_for_a_free_energy_eV": {"against": "0.2 bar of O₂", "100 °C": 0.48, "250 °C": 0.64}}, {"charge": "−1", "starting_structures": "14, of which 2 shared their charge with a band, or had another spin on the molecule", "it_is": "a superoxide ion", "bonds": ["O–O at 1.333 Å"], "its_anions": [{"atom": "O", "its_metals_(and_how_many_O_each_has)": "Zn at 2.09 Å (4 O), In at 2.23 Å (4 O)", "Bader_charge_e": -0.51, "spin": 0.34}, {"atom": "O", "its_metals_(and_how_many_O_each_has)": "none", "Bader_charge_e": -0.24, "spin": 0.63}], "from_the_chosen_site_Å": 5.36, "film's_change": {"furthest_move": "In by 0.96 Å", "move_over_0.5_Å": "1 In and 2 Zn", "bonds_broken": "1 In–O and 1 Zn–O", "bonds_made": "1 Zn–O"}, "atoms_within_3.5_Å_xyz": "O -0.60 0.28 0.06; O 0.60 -0.28 -0.06; Zn -1.32 1.12 -1.72; In -0.90 0.97 2.16; O 1.18 1.07 2.77; O -0.01 2.53 -2.28; O -0.57 0.09 -3.39; In 2.91 0.13 1.83; O -2.38 2.42 -0.58", "its_own_atoms'_wavenumbers_cm⁻¹": [1143, 431, 219, 190, 150, 72], "highest_filled_Kohn–Sham_level,_where_it's_over_the_valence_edge_and_lies_at_the_defect,_from_the_conduction_edge_eV": {"HSE06, relaxed": -1.98}, "formation_energy_eV": {"r²SCAN": -0.82, "HSE06": -0.9, "DD-PBE0": -1.56, "HISS": -1.39, "HSE06, relaxed": -0.95}, "of_which_the_images'_correction_in_r²SCAN_eV": 0.14, "to_add_for_a_free_energy_eV": {"against": "0.2 bar of O₂", "100 °C": 0.65}}, {"charge": "−2", "starting_structures": "49", "it_is": "a peroxide ion", "bonds": ["O–O at 1.493 Å"], "its_anions": [{"atom": "O", "its_metals_(and_how_many_O_each_has)": "Zn at 1.99 Å (4 O), In at 2.17 Å (4 O)", "Bader_charge_e": -0.71}, {"atom": "O", "its_metals_(and_how_many_O_each_has)": "In at 2.16 Å (4 O)", "Bader_charge_e": -0.63}], "from_the_chosen_site_Å": 4.41, "film's_change": {"furthest_move": "O by 1.34 Å", "move_over_0.5_Å": "9 O, 3 In and 4 Zn", "bonds_broken": "2 In–O and 2 Zn–O", "bonds_made": "1 In–O and 2 Zn–O"}, "atoms_within_3.5_Å_xyz": "O 0.28 0.69 0.08; O -0.28 -0.69 -0.08; Zn -0.45 1.75 -1.44; In 0.04 1.60 2.03; In 1.04 -2.28 -0.66; O 0.41 0.69 -3.16", "its_own_atoms'_wavenumbers_cm⁻¹": [835, 447, 376, 300, 155, 134], "highest_filled_Kohn–Sham_level,_where_it's_over_the_valence_edge_and_lies_at_the_defect,_from_the_conduction_edge_eV": {"r²SCAN": -0.52, "HSE06": -1.69, "DD-PBE0": -3.26, "HSE06, relaxed": -1.62}, "formation_energy_eV": {"r²SCAN": -0.89, "HSE06": -1.07, "DD-PBE0": -2.22, "HISS": -1.77, "HSE06, relaxed": -1.13}, "of_which_the_images'_correction_in_r²SCAN_eV": 0.49, "to_add_for_a_free_energy_eV": {"against": "0.2 bar of O₂"}}], "between_the_charges'_forms_in_r²SCAN_Å": {"0 and −1": 2.2, "0 and −2": 1.2, "−1 and −2": 1.2}, "levels_from_the_conduction_edge_eV": {"(0/−2)": {"r²SCAN": -0.34, "HSE06": -0.53, "DD-PBE0": -1.1, "HISS": -0.86, "HSE06, relaxed": -0.55}, "(0/−1)": {"r²SCAN": -0.62, "HSE06": -0.88, "DD-PBE0": -1.54, "HISS": -1.35, "HSE06, relaxed": -0.92}, "(−1/−2)": {"r²SCAN": -0.07, "HSE06": -0.17, "DD-PBE0": -0.66, "HISS": -0.38, "HSE06, relaxed": -0.19}}, "correlation_energy_U,_the_second_electron's_level_less_the_first's_eV": {"r²SCAN": 0.55, "HSE06": 0.71, "DD-PBE0": 0.88, "HISS": 0.97, "HSE06, relaxed": 0.73}, "stablest_of_these_charges_at_the_conduction_edge,_before_any_hop": {"r²SCAN": "−2", "HSE06": "−2", "DD-PBE0": "−2", "HISS": "−2", "HSE06, relaxed": "−2"}, "those_methods_agree_on_it": true, "note_on_the_runs": "A run of rough relaxations has up to four, with the time of all and the steps of the longest.", "run_times": ["rough r²SCAN relaxations of a search, in our DFT code, 7 runs (170 atoms): 813 to 2,677 s each on 8 vCPUs (AMD EPYC, Intel Xeon).", "rough r²SCAN relaxations of a search, in our DFT code, 32 runs (168 to 170 atoms): 102 to 3,620 s each on 4 vCPUs (AMD EPYC, Intel Xeon).", "relaxations with a learned potential, and not DFT, 2 runs (170 atoms): 4 to 6 s each on one shared H100.", "r²SCAN relaxation and single point, in our DFT code (170 atoms): 409 s on 16 vCPUs (Intel Xeon).", "single points in HSE06, DD-PBE0, HISS, with the search for lower states, in our DFT code, 4 runs (168 to 170 atoms): 44 to 185 s each on one H100.", "HSE06 relaxation and single point, in our DFT code, 4 runs (168 to 170 atoms): 27 to 93 s each on one H100.", "r²SCAN force constants by finite differences, in our DFT code, 4 runs (168 to 170 atoms): 694 to 1,319 s each on 8 vCPUs (AMD EPYC, Intel Xeon).", "r²SCAN relaxation and single point, in our DFT code, 2 runs (170 atoms): 197 to 1,130 s each on 8 vCPUs (AMD EPYC, Intel Xeon).", "the molecule O₂ in each method, in our DFT code (2 atoms): 75 s on one H200.", "rough r²SCAN relaxations of a search, in our DFT code (168 atoms): 8 s on one H200.", "r²SCAN relaxation and single point, in our DFT code (168 atoms): 14 s on one H200.", "single points in r²SCAN, HSE06, DD-PBE0, HISS, with the search for lower states, in our DFT code (168 atoms): 135 s on one H200.", "single points in HSE06, with the search for lower states, in our DFT code (168 atoms): 42 s on one H200."]}